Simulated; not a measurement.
{"formula": "NH4GaF4", "space_group": "I4/mcm", "property": "point defect", "of": {"defect": "F vacancy", "site_is_one_of": [["F", "8f", 0, 0, 0.1452], ["F", "8h", 0.1825, 0.6825, 0]]}, "method": {"name": "r²SCAN+rVV10 supercell at one k-point, searched from several starting structures in PBEsol, corrected for its size, and set against HSE06's band edges", "program": "VASP 6.6.1, with our DFT code for the band edges and the permittivity, and pydefect 0.10.1 for the correction", "known_error": "Seven anion vacancies' levels were 0.6 eV from measured ones on average; formation energies were 0.5 eV off for Schottky and Frenkel pairs, nearly all in halides, and a like calculation of neutral oxygen vacancies was 0.8 eV off."}, "notes": ["Charges from +1 to −1 were calculated, in a supercell of 100 atoms whose images lie 10.4 Å apart. There, at one mean-value k-point, away from Γ, VASP relaxed five defect structures with PBEsol, and then, with r²SCAN+rVV10, the best at each charge that the defect held. A relaxation stops, often at its first step in the second functional, once it is predicted to gain under 4 meV more in the first or 8 meV in the second, and that gain is counted. One that runs out of steps may have up to 50 meV left. The size correction (after Kumagai and Oba) uses a static permittivity taken as 8 to over 200 by axis. In our DFT code's perturbation theory with r²SCAN a polar vibration is imaginary, at 58i cm⁻¹, so the crystal has no static permittivity of its own, and that vibration is taken as real and very soft.", "The remaining notes are on the crystal's structure and ground state.", "A real form can lie above another if it is made at high pressure or temperature. DFT can also misrank two forms, as r²SCAN puts rutile above anatase, and hcp Co above bcc.", "The gap in r²SCAN+rVV10 is typically 20 to 30% too narrow, by our tests."], "caution": "Some of these results are doubtful; see the notes after them.", "structure": {"cell": {"a": 5.218, "c": 12.646}, "sites": [["N", "4b", 0, 0.5, 0.25], ["H", "16l", 0.1123, 0.6123, 0.2026], ["Ga", "4c", 0, 0, 0], ["F", "8f", 0, 0, 0.1452], ["F", "8h", 0.1825, 0.6825, 0]], "relaxed_in": "r²SCAN+rVV10", "starting_structure": "a calculated one from the Materials Project"}, "values": {"stable_charges": null, "transition_levels": null, "formation_energy_with_fermi_level_at_valence_band_top_eV": null, "formation_energy_with_fermi_level_in_mid_gap_eV": null}, "ground_state": {"method": "r²SCAN+rVV10", "program": "our DFT code", "energy_above_hull_meV_per_atom": 26, "magnetic_order": "none"}, "notes_on_the_results": {"notes": ["By its imaginary polar vibration the perfect crystal would distort at 0 K, and these numbers are for the undistorted form.", "The band edges are HSE06's, by our DFT code, 7.9 eV apart. Aligned by the mean electrostatic potential, HSE06's valence-band top lies 0.99 eV below r²SCAN+rVV10's, and its conduction-band bottom 0.49 eV above r²SCAN+rVV10's, whose gap is 6.37 eV with the supercell's settings. Unless it is said below, a deep level stays put while those edges move, so its depth changes by that edge's shift.", "The defect's levels aren't settled, since at a charge of +1 a run didn't finish or didn't settle, and at a charge of −1 the whole cell rearranged.", "These further numbers aren't settled. A state at a charge of −1 isn't counted, since the whole cell rearranged. r²SCAN+rVV10 has only that state, and so no level. The formation energy in mid-gap is then 0.98 eV, under the conditions of growth that favour the defect most.", "The remaining notes are on the crystal's structure and ground state.", "The crystal lies 26 meV per atom above another structure of this formula, one built by analogy with a form of NH₄AlF₄, in space group P4_2/mbc."]}, "run_times": {"this_property": ["Our DFT code, r²SCAN single point, 2 runs (20 atoms): 7 s (75 k-points) and 10 s (200 k-points) on 4 vCPUs (AMD EPYC).", "Our DFT code, r²SCAN single point with band energies, 2 runs (20 atoms, 75 k-points): 7 s (bands at 10 k-points) and 10 s (bands at 38 k-points) on 4 vCPUs (AMD EPYC).", "Our DFT code, HSE06 single point with band energies (20 atoms, 32 k-points, bands at 1 k-point): 10 s on 16 vCPUs (AMD EPYC).", "Our DFT code, r²SCAN single point with band energies (20 atoms, 147 k-points, bands at 4 k-points): 9 s on 4 vCPUs (Intel Xeon).", "Our DFT code, r²SCAN DFPT Γ-point phonons, permittivity and Born charges with their ground state (20 atoms, 75 k-points, further k-points of its own for the field's response): 15 s on 16 vCPUs (AMD EPYC).", "pydefect, finite-size charge corrections, 8 runs: 3 to 4 s each on 4 vCPUs, summing to 25 s.", "Its runs, timed or not, include those on the perfect crystal, and any on an element, but not those behind its hull of competing phases."]}}